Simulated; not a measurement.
{"formula": "NaSrIrH6", "space_group": "F-43m", "property": "band gap", "method": {"name": "HSE06, without phonons or spin–orbit coupling, but for the values that name the coupling", "program": "dft", "known_error": "In our tests on nine compounds of Pd, Pt or Ir without moments, none an oxide, fluoride or chloride, HSE06 missed the measured gap by 0.3 eV on average, either way."}, "notes": ["If this gap lies between the filled and the empty d levels of Ir, excitations within that shell can absorb light far below it.", "The change that spin–orbit coupling makes to the gap is from HSE06 made self-consistent with it."], "structure": {"cell": {"a": 7.451}, "sites": [["Na", "4a", 0, 0, 0], ["Sr", "4b", 0.5, 0.5, 0.5], ["Ir", "4c", 0.25, 0.25, 0.25], ["H", "24g", 0.0258, 0.25, 0.25]], "relaxed_in": "r²SCAN", "starting_structure": "a calculated one, made by putting other elements into a structure from the Materials Project or the Crystallography Open Database and relaxing it with the learned potential PET-OMat"}, "values": {"band_gap_eV": 4.75, "gap_type": "direct", "valence_top_at": "X", "conduction_bottom_at": "X", "least_direct_gap_eV": 4.75, "band_gap_with_spin_orbit_eV": 4.39, "gap_type_with_spin_orbit": "indirect", "least_direct_gap_with_spin_orbit_eV": 4.44}, "ground_state": {"method": "r²SCAN", "program": "dft", "energy_above_hull_meV_per_atom": 0, "band_gap_eV": 3.75, "band_gap_with_spin_orbit_eV": 3.43, "magnetic_order": "none"}, "notes_on_the_results": {"notes": ["The valence bands are as high at W, to within 0.01 eV."]}, "run_times": {"this_property": ["HSE06 single point (9 atoms, 4×4×4 k-mesh): 5 s on 16 vCPUs (AMD EPYC).", "HSE06 single point with band energies (9 atoms, 4×4×4 k-mesh, bands at 1 k-point): 9 s on 16 vCPUs (AMD EPYC).", "HSE06+SOC single point with band energies (9 atoms, 4×4×4 k-mesh, bands at 1 k-point): 31 s on 16 vCPUs (AMD EPYC).", "Together these used 12 vCPU-minutes."]}}